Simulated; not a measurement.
{"property": "migration barrier of a dopant or an impurity", "host": "SiC", "host_structure": "3C", "guest": "Zr", "defect": "interstitial Zr", "charge": 2, "unpaired_electrons": 0, "choice_of_charge": "A rough first look in r²SCAN tried the charges +4, +3, +2, +1 and 0. This one was taken as the lowest of those over part of the gap. It needn't be the stable one at a given Fermi level.", "definition": "The highest point of the lowest path that was found on which the guest can travel without end in at least one direction, counted from the defect's lowest form (a form is a relaxed local minimum), at a fixed charge and spin. As for diffusion in equilibrium, the path needn't pass through that form, though a guest that starts there has to get out of it first. The guest may take a host atom's site while that atom stays beside it (within 3.3 Å for the lowest form, unless the path has a lower one, and about 4.7 Å on the way, or 0.3 Å more in the larger cell). It leaves out the energy to form the defect, and any trapping at others.", "method": "Plane-wave PAW DFT in our DFT code, on the host's r²SCAN lattice, with the supercell fixed and all atoms free. Forms were relaxed from many starts and joined by climbing-image elastic bands, in r²SCAN at 420 eV, in 128 sites with one mean-value k-point. The search then went on from its low forms and hops in 250 sites with one mean-value k-point. In all it took 228 relaxations and 187 bands in r²SCAN. r²SCAN's barrier is from single points on the deciding structures, at 520 eV with 2×2×2 k-points. HSE06's adds to each of those the change from r²SCAN to HSE06 in the 128-site cell, where both relaxed the forms and the bands. HSE06 had no search of its own. The barrier has no spin polarisation. Single points at 420 eV, with the searches' k-points, then tested the lowest form and the highest saddle against r²SCAN's triplet and, if that lay under 2.5 eV above, against a start with opposite spins. Warnings about magnetism can come from those. A charged cell has a uniform background, and no correction, which would nearly cancel in a barrier. There is no zero-point, thermal, spin–orbit or added dispersion term.", "known_errors": "Against measured barriers of interstitials, r²SCAN missed 13 in covalent semiconductors, mostly silicon, by 0.11 eV on average (at worst 0.75 too low); 5 of H, Li and He in TiO₂, SnO₂ and In₂O₃ by 0.42 eV on average (at worst 1.15 too low); and 10 loosely measured ones, most in nitrides, by 0.43 eV on average (at worst 1.15 too low). HSE06 did about as well. None was of a halogen or in HfO₂, ZrO₂ or Al₂O₃, and a measured barrier can include trapping or be along a harder direction. The search can miss a lower form or path. A second one, with other random starts and twice the effort, moved 3 of 97 barriers by over 0.1 eV. VASP, on the same structures, came within 0.02 eV of 18 r²SCAN barriers of closed-shell defects in hosts with a gap, on average, and 0.11 at worst.", "doubts": ["Some of these results are doubtful; see the notes after them."], "migration_barrier_eV": {"r2SCAN": 1.96, "HSE06": 1.93}, "r2SCAN_barrier_is_for_travel": "in all three dimensions", "directions": {"about": "These are r²SCAN's as relaxed, and those by extent count from form A. Directions and planes are in the conventional cell, and stand for their equivalents, which together may span more dimensions than one path does. All but the lowest had a lighter search, and so are upper bounds.", "r2SCAN_barriers_by_extent_of_travel_eV": {"in all three dimensions": 1.84}, "if_it_never_rests_on_a_host_site": {"r2SCAN_barrier_eV": 1.23, "from_a_form_whose_r2SCAN_energy_is_eV": 0.63, "which_is": "Zr between the sites. Nearest to the guest are 1 C at 1.92 Å, 2 Si at 2.27 Å and 4 C at 2.35 to 2.36 Å."}}, "path": {"about": "Structures and energies here are r²SCAN's as relaxed, before the final single points, and energies count from form A. A letter stands for all of a form's copies by symmetry, and a hop may be taken either way. Up to five of the lowest forms are listed, with those on the path. Other atoms than those named may lie well off their sites. A hop's end can differ from its form's energy, since with few k-points the copies do, and since nearly alike structures count as one form.", "forms": {"A": {"r2SCAN_energy_eV": 0.0, "is": "Zr 0.3 Å from a site of Si, with a displaced Si atom 2.4 Å from it. Nearest to the guest are 2 C at 2.05 to 2.07 Å, 2 C at 2.32 Å and 1 Si at 2.44 Å."}, "B": {"r2SCAN_energy_eV": 0.63, "is": "Zr between the sites. Nearest to the guest are 1 C at 1.92 Å, 2 Si at 2.27 Å and 4 C at 2.35 to 2.36 Å."}, "C": {"r2SCAN_energy_eV": 0.74, "is": "Zr on a site of Si, with a displaced Si atom 2.9 Å from it. Nearest to the guest are 4 C at 2.13 to 2.17 Å."}, "D": {"r2SCAN_energy_eV": 0.95, "is": "Zr between the sites. Nearest to the guest are 4 C at 1.98 to 2.10 Å and 3 Si at 2.44 to 2.47 Å."}}, "hops": [{"hop": 1, "between": ["B", "A"], "largest_moves": "Si by 1.7 Å and Zr by 1.4 Å", "r2SCAN_energies_along_it_eV": [0.7, 0.73, 0.95, 1.84, 1.06, 0.79, 0.34, -0.13], "is_the_highest": true}], "a_sequence_of_hops_that_repeats": [1, 1], "at_the_highest_saddle": "Nearest to the guest are 3 C at 1.97 to 2.24 Å and 2 Si at 2.38 to 2.39 Å.", "in_HSE06": "Its value is from another path than this one, which comes close in r²SCAN."}, "other_spins_with_energies_over_this_lowest_form": [{"unpaired_electrons": 2, "lowest_form_eV": {"r2SCAN": 0.06, "HSE06": 0.06}, "top_of_its_path_eV": {"r2SCAN": 1.84, "HSE06": 1.88}}], "r2SCAN_as_relaxed_by_sites_in_the_supercell_eV": {"128": 1.97, "250": 1.84, "128, for the larger cell's form and saddle": 1.99}, "structures": {"about": "The cells are the host's r²SCAN ones. The atoms are those within 4.5 Å of the guest, in Å from it, as r²SCAN relaxed them. The saddle needn't lie beside the lowest form.", "space_group": "F-43m (216)", "conventional_cell_ang": [[4.356, 0.0, 0.0], [0.0, 4.356, 0.0], [0.0, 0.0, 4.356]], "supercell_ang": [[0.0, 10.891, 10.891], [10.891, 0.0, 10.891], [10.891, 10.891, 0.0]], "lowest_form": ["Zr 0.00 0.00 0.00", "C 0.96 -1.28 -1.28", "C 0.94 1.30 1.30", "C -1.60 -1.16 1.21", "C -1.60 1.21 -1.16", "Si -2.44 0.01 0.01", "Si 1.90 -2.23 -0.01", "Si 1.90 -0.01 -2.23", "Si 1.89 0.04 2.26", "Si 1.89 2.26 0.04", "Si -0.33 -2.17 2.21", "Si -0.33 2.21 -2.17", "Si -0.32 -2.21 -2.21", "Si -0.32 2.24 2.24", "C 2.91 -1.07 1.10", "C 2.91 1.10 -1.07", "Si -2.54 -2.37 0.06", "Si -2.54 0.06 -2.37", "Si -2.53 -0.03 2.41", "Si -2.53 2.41 -0.03", "C 0.75 -3.26 1.10", "C 0.75 1.10 -3.26", "C 0.75 -1.06 3.29", "C 0.75 3.29 -1.06", "C -1.42 -3.28 -1.08", "C -1.42 -1.08 -3.28", "C -1.42 1.12 3.31", "C -1.42 3.31 1.12", "C -3.56 -1.03 -1.03", "C -3.55 1.06 1.06", "Si 4.02 0.02 0.02", "Si -0.32 -4.37 0.02", "Si -0.32 0.02 -4.37", "Si -0.32 0.01 4.40", "Si -0.32 4.40 0.01"], "highest_saddle": ["Zr 0.00 0.00 0.00", "C -1.81 0.59 -0.49", "C 0.80 -1.95 -0.36", "C 0.78 0.40 2.06", "Si -0.52 1.70 -1.58", "Si 0.18 -1.43 1.90", "C 0.65 0.36 -2.37", "Si 1.93 -0.82 -1.43", "C 0.65 2.48 -0.25", "Si 1.91 1.51 0.90", "C 2.87 0.33 -0.23", "Si -2.69 -0.73 -1.41", "C -1.56 -1.88 2.02", "Si -2.68 1.51 0.83", "Si -0.41 -2.95 -1.36", "C -1.51 -1.82 -2.41", "Si -0.42 1.48 3.07", "C -1.51 2.52 1.93", "Si 1.81 -2.95 0.88", "Si -0.43 -0.75 -3.52", "Si -0.43 3.62 0.86", "Si 1.96 -0.74 3.14", "C 2.93 -1.84 1.96", "Si -2.58 -2.92 0.83", "C -1.61 2.67 -2.56", "Si -2.61 -0.72 3.04", "C -3.68 -1.82 -0.25", "Si 4.00 -0.76 0.86", "C -3.68 0.36 1.93", "Si 1.78 1.45 -3.51", "Si 1.78 3.62 -1.34", "C 2.93 -1.87 -2.49", "C -1.48 -4.01 -0.24", "C 2.90 2.57 1.97", "C -1.50 0.35 4.12", "Si 3.97 1.45 -1.34", "Si -0.43 -3.13 3.15"]}, "notes_on_the_results": {"doubts": ["If the spin changes on the way, to 2 unpaired electrons, the barrier in r²SCAN could be as low as 1.84 eV. The crossing between the spins wasn't calculated."]}, "warnings_in_any_run_including_those_set_aside": {"cutoff_below_recommended": "The cutoff of 420 eV is below the recommended 500 eV.", "changed_orbitals": "An atom's p, d or f electrons moved to other orbitals or atoms between two SCF runs.", "lost_moment": "An atom or the cell lost its initial magnetic moment.", "changed_spin": "The magnetic moment of an atom or the cell changed by 0.1 Bohr magnetons between two SCF runs.", "neb_electronic_states": "The barrier may be based on energies from two different electronic states.", "neb_end_point": "The last end point has a residual force of 0.0893 eV/Å, so the barrier from this end point is underestimated.", "changed_order": "The magnetic order differs from the initial order or from that of an earlier SCF run.", "gap_may_close": "The band gap may be spurious or overestimated because this calculation uses exact exchange with too few k-points."}, "run_times": ["a first look at one charge, with several r²SCAN relaxations side by side, in our DFT code (129 atoms): 361 s on 16 vCPUs (AMD EPYC).", "a stretch of the search, which is many r²SCAN relaxations and elastic bands, in our DFT code, 8 runs (129 to 251 atoms): 1,668 to 6,476 s each on 16 vCPUs (AMD EPYC).", "r²SCAN single point, in our DFT code, 6 runs (129 atoms): 12 to 24 s each on 16 vCPUs (AMD EPYC).", "r²SCAN single point, at the higher cutoff and on the finer mesh, in our DFT code, 7 runs (251 atoms): 105 to 210 s each on 16 vCPUs (AMD EPYC).", "relaxations in r²SCAN and then in HSE06, in our DFT code, 2 runs (129 atoms): 92 to 179 s each on 16 vCPUs (AMD EPYC).", "elastic bands in r²SCAN and then in HSE06, with their ends' relaxations, in our DFT code, 5 runs (129 atoms): 452 to 1,457 s each on 16 vCPUs (AMD EPYC).", "HSE06 single point, in our DFT code, 2 runs (129 atoms): 65 to 113 s each on 16 vCPUs (AMD EPYC).", "r²SCAN single points that test a closed shell against spin-polarised states, in our DFT code (251 atoms): 317 s on 16 vCPUs (AMD EPYC).", "r²SCAN and HSE06 single points that test a closed shell against spin-polarised states, in our DFT code, 2 runs (129 atoms): 397 to 460 s each on 16 vCPUs (AMD EPYC)."]}